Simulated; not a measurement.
{"series": "The ions of Hf(NH2)(NMe2)ₙ, in the gas", "what_changes": "the number of NMe2 ligands, n", "about": "These values are gathered from the members' own records, and the series may have further members that aren't given here. A pair of members is compared in the methods that have both. The methods disagree on it if two put it in opposite orders, each by more than any stated margin, and it's otherwise too close to tell if one is within that margin. Signs are counted likewise. A percentage is null where the mean size is within the margin. Agreement between methods doesn't show that they're right.", "quantities": [{"quantity": "the vertical ionisation energy, in eV", "methods_and_checks": ["Single points in PySCF, in a triple-zeta basis with diffuse functions (quadruple zeta for CCSD(T)), on ωB97X-D3(BJ) structures, with a shared spin–orbit shift and, unless the value is vertical, zero-point energy. A member may never have been made. The check that follows covers only the members that are marked as within it. On 24 measured vertical ionisation energies of transition metals' compounds (d⁰ and d¹⁰ halides and oxides, metallocenes and two carbonyls), ωB97M-V is off by a mean of 0.22 eV (2.3%), which passes the limit of 5% that was set beforehand, as do its trends."], "members": [{"member": "Hf(NH2)", "note": "In ωB97M-V, Hf(NH2)⁺ at the neutral's structure is a mixture of spins (⟨S²⟩ is 0.25, against 0.00 for a pure singlet), and no energy is corrected for that.", "ωB97M-V": 6.36, "PBE0-D3(BJ)": 6.36, "r²SCAN-D4": 6.3, "B2GP-PLYP-D3(BJ)": 6.36, "CCSD(T)": 6.4}, {"member": "Hf(NH2)(NMe2)", "ωB97M-V": 6.33, "PBE0-D3(BJ)": 6.08, "r²SCAN-D4": 5.93, "B2GP-PLYP-D3(BJ)": 6.17, "CCSD(T)": 6.38}, {"member": "Hf(NH2)(NMe2)2", "ωB97M-V": 5.56, "PBE0-D3(BJ)": 5.59, "r²SCAN-D4": 5.66, "B2GP-PLYP-D3(BJ)": 5.51}, {"member": "Hf(NH2)(NMe2)3", "ωB97M-V": 7.64, "PBE0-D3(BJ)": 7.3, "r²SCAN-D4": 7.01, "B2GP-PLYP-D3(BJ)": 7.6}], "agreement": {"margin": 0.05, "all methods": {"on_each_member's_sign": {"agree": 4, "disagree": 0}, "on_each_pair's_order": {"agree": 5, "disagree": 0, "too_close_to_tell": 1}}, "PBE0-D3(BJ) against ωB97M-V": {"on_each_member's_sign": {"agree": 4, "disagree": 0}, "on_each_pair's_order": {"agree": 5, "disagree": 0, "too_close_to_tell": 1}, "mean_difference": -0.14, "mean_absolute_difference_as_percent_of_the_mean_size": 2.4, "mean_absolute_difference_in_changes_between_members_as_percent_of_their_mean_size": 21.7}, "r²SCAN-D4 against ωB97M-V": {"on_each_member's_sign": {"agree": 4, "disagree": 0}, "on_each_pair's_order": {"agree": 5, "disagree": 0, "too_close_to_tell": 1}, "mean_difference": -0.248, "mean_absolute_difference_as_percent_of_the_mean_size": 4.6, "mean_absolute_difference_in_changes_between_members_as_percent_of_their_mean_size": 40.4}, "B2GP-PLYP-D3(BJ) against ωB97M-V": {"on_each_member's_sign": {"agree": 4, "disagree": 0}, "on_each_pair's_order": {"agree": 5, "disagree": 0, "too_close_to_tell": 1}, "mean_difference": -0.0625, "mean_absolute_difference_as_percent_of_the_mean_size": 1.0, "mean_absolute_difference_in_changes_between_members_as_percent_of_their_mean_size": 7.8}, "CCSD(T) against ωB97M-V": {"on_each_member's_sign": {"agree": 2, "disagree": 0}, "on_each_pair's_order": {"agree": 0, "disagree": 0, "too_close_to_tell": 1}, "mean_difference": 0.045, "mean_absolute_difference_as_percent_of_the_mean_size": 0.7, "mean_absolute_difference_in_changes_between_members_as_percent_of_their_mean_size": null}}}, {"quantity": "the adiabatic ionisation energy, in eV", "methods_and_checks": ["Single points in PySCF, in a triple-zeta basis with diffuse functions (quadruple zeta for CCSD(T)), on ωB97X-D3(BJ) structures, with a shared spin–orbit shift and, unless the value is vertical, zero-point energy. A member may never have been made. Each ion has the lowest form that any start reached. Other isomers weren't searched for, and may lie lower. The check that follows covers only the members that are marked as within it. On 23 measured adiabatic ionisation energies of transition metals' compounds (small oxides, carbonyls, Cp compounds and three monofluorides), ωB97M-V is off by a mean of 0.22 eV (2.9%), which passes the limit of 5% that was set beforehand, as do its trends."], "members": [{"member": "Hf(NH2)", "note": "In ωB97M-V, Hf(NH2)⁺ is a mixture of spins (⟨S²⟩ is 0.18, against 0.00 for a pure singlet), and no energy is corrected for that.", "ωB97M-V": 6.25, "PBE0-D3(BJ)": 6.25, "r²SCAN-D4": 6.21, "B2GP-PLYP-D3(BJ)": 6.27, "CCSD(T)": 6.32}, {"member": "Hf(NH2)(NMe2)", "ωB97M-V": 6.12, "PBE0-D3(BJ)": 5.86, "r²SCAN-D4": 5.66, "B2GP-PLYP-D3(BJ)": 5.98, "CCSD(T)": 6.21}, {"member": "Hf(NH2)(NMe2)2", "ωB97M-V": 5.41, "PBE0-D3(BJ)": 5.43, "r²SCAN-D4": 5.47, "B2GP-PLYP-D3(BJ)": 5.37}, {"member": "Hf(NH2)(NMe2)3", "ωB97M-V": 7.01, "PBE0-D3(BJ)": 6.77, "r²SCAN-D4": 6.62, "B2GP-PLYP-D3(BJ)": 6.95}], "agreement": {"margin": 0.05, "all methods": {"on_each_member's_sign": {"agree": 4, "disagree": 0}, "on_each_pair's_order": {"agree": 6, "disagree": 0}}, "PBE0-D3(BJ) against ωB97M-V": {"on_each_member's_sign": {"agree": 4, "disagree": 0}, "on_each_pair's_order": {"agree": 6, "disagree": 0}, "mean_difference": -0.12, "mean_absolute_difference_as_percent_of_the_mean_size": 2.1, "mean_absolute_difference_in_changes_between_members_as_percent_of_their_mean_size": 21.9}, "r²SCAN-D4 against ωB97M-V": {"on_each_member's_sign": {"agree": 4, "disagree": 0}, "on_each_pair's_order": {"agree": 6, "disagree": 0}, "mean_difference": -0.208, "mean_absolute_difference_as_percent_of_the_mean_size": 3.8, "mean_absolute_difference_in_changes_between_members_as_percent_of_their_mean_size": 38.7}, "B2GP-PLYP-D3(BJ) against ωB97M-V": {"on_each_member's_sign": {"agree": 4, "disagree": 0}, "on_each_pair's_order": {"agree": 6, "disagree": 0}, "mean_difference": -0.055, "mean_absolute_difference_as_percent_of_the_mean_size": 1.0, "mean_absolute_difference_in_changes_between_members_as_percent_of_their_mean_size": 10.1}, "CCSD(T) against ωB97M-V": {"on_each_member's_sign": {"agree": 2, "disagree": 0}, "on_each_pair's_order": {"agree": 1, "disagree": 0}, "mean_difference": 0.08, "mean_absolute_difference_as_percent_of_the_mean_size": 1.3, "mean_absolute_difference_in_changes_between_members_as_percent_of_their_mean_size": 15.4}}}, {"quantity": "the adiabatic electron affinity, in eV", "methods_and_checks": ["Single points in PySCF, in a triple-zeta basis with diffuse functions (quadruple zeta for CCSD(T)), on ωB97X-D3(BJ) structures, with a shared spin–orbit shift and, unless the value is vertical, zero-point energy. A member may never have been made. Each ion has the lowest form that any start reached. Other isomers weren't searched for, and may lie lower. The check that follows covers only the members that are marked as within it. On 36 measured adiabatic electron affinities of transition metals' compounds (mostly oxides and carbonyls, with only two halides), ωB97M-V is off by a mean of 0.20 eV (9.8%), which passes the limit of 12% that was set beforehand, as do its trends."], "members": [{"member": "Hf(NH2)", "note": "The lowest form found of Hf(NH2)⁻ doesn't hold its electron in ωB97M-V."}, {"member": "Hf(NH2)(NMe2)", "note": "Hf(NH2)(NMe2)⁻ holds its electron so weakly that more diffuse functions might bind it markedly more.", "ωB97M-V": 0.01, "PBE0-D3(BJ)": 0.17, "r²SCAN-D4": 0.38, "B2GP-PLYP-D3(BJ)": 0.02, "CCSD(T)": 0.05}, {"member": "Hf(NH2)(NMe2)2", "ωB97M-V": 0.17, "PBE0-D3(BJ)": 0.1, "r²SCAN-D4": 0.06, "B2GP-PLYP-D3(BJ)": 0.25}, {"member": "Hf(NH2)(NMe2)3", "note": "In ωB97M-V the anion lies above the neutral and a free electron, so it's at best metastable.", "ωB97M-V": -0.77, "PBE0-D3(BJ)": -0.68, "r²SCAN-D4": -0.6, "B2GP-PLYP-D3(BJ)": -0.75}], "agreement": {"margin": 0.05, "all methods": {"on_each_member's_sign": {"agree": 2, "disagree": 0, "too_close_to_tell": 1}, "on_each_pair's_order": {"agree": 2, "disagree": 1}}, "PBE0-D3(BJ) against ωB97M-V": {"on_each_member's_sign": {"agree": 2, "disagree": 0, "too_close_to_tell": 1}, "on_each_pair's_order": {"agree": 2, "disagree": 1}, "mean_difference": 0.06, "mean_absolute_difference_as_percent_of_the_mean_size": 33.7, "mean_absolute_difference_in_changes_between_members_as_percent_of_their_mean_size": 24.5}, "r²SCAN-D4 against ωB97M-V": {"on_each_member's_sign": {"agree": 2, "disagree": 0, "too_close_to_tell": 1}, "on_each_pair's_order": {"agree": 2, "disagree": 1}, "mean_difference": 0.143, "mean_absolute_difference_as_percent_of_the_mean_size": 68.4, "mean_absolute_difference_in_changes_between_members_as_percent_of_their_mean_size": 51.1}, "B2GP-PLYP-D3(BJ) against ωB97M-V": {"on_each_member's_sign": {"agree": 2, "disagree": 0, "too_close_to_tell": 1}, "on_each_pair's_order": {"agree": 3, "disagree": 0}, "mean_difference": 0.0367, "mean_absolute_difference_as_percent_of_the_mean_size": 11.6, "mean_absolute_difference_in_changes_between_members_as_percent_of_their_mean_size": 7.4}}}, {"quantity": "the peak of the total cross section for ionisation by electrons, in Å²", "methods_and_checks": ["The binary-encounter-Bethe (BEB) model, on PySCF's Hartree–Fock orbitals with its threshold moved to DFT's ionisation energy, or on G₀W₀'s levels from ωB97X-D3(BJ). Both have core potentials beyond Ne. On 1 measured peak cross section of a transition metal's compound, BEB on Hartree–Fock's levels is off by 0.30 Å² (2.0%), but that is too few to judge."], "members": [{"member": "Hf(NH2)", "BEB on Hartree–Fock's levels": 9.58, "BEB on G₀W₀'s levels": 10.2}, {"member": "Hf(NH2)(NMe2)", "BEB on Hartree–Fock's levels": 15.9, "BEB on G₀W₀'s levels": 18.0}, {"member": "Hf(NH2)(NMe2)2", "BEB on Hartree–Fock's levels": 23.1, "BEB on G₀W₀'s levels": 26.4}, {"member": "Hf(NH2)(NMe2)3", "BEB on Hartree–Fock's levels": 30.2, "BEB on G₀W₀'s levels": 34.8}], "agreement": {"BEB on G₀W₀'s levels against BEB on Hartree–Fock's levels": {"on_each_member's_sign": {"agree": 4, "disagree": 0}, "on_each_pair's_order": {"agree": 6, "disagree": 0}, "mean_difference": 2.65, "mean_absolute_difference_as_percent_of_the_mean_size": 13.5, "mean_absolute_difference_in_changes_between_members_as_percent_of_their_mean_size": 19.0}}}, {"quantity": "the mean static electronic polarisability, in Å³", "methods_and_checks": ["ωB97M-V without its VV10 term, in PySCF, with all electrons in x2c-TZVPPall and diffuse functions. The polarisability is the electronic part alone, from the dipole in small static fields. The check that follows covers only the members that are marked as within it. On 16 measured polarisabilities (of hydrides, halides, three metallocenes and OsO4), ωB97M-V is off by a mean of 0.31 Å³ (3.6%), which passes the limit of 6% that was set beforehand, as do its trends."], "members": [{"member": "Hf(NH2)", "ωB97M-V": 15.1}, {"member": "Hf(NH2)(NMe2)", "ωB97M-V": 18.5}, {"member": "Hf(NH2)(NMe2)2", "ωB97M-V": 20.2}, {"member": "Hf(NH2)(NMe2)3", "ωB97M-V": 23.5}]}]}